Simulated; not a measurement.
{"formula": "ZrMoSi", "space_group": "I4/mmm", "property": "Bader charges", "method": {"name": "r²SCAN, with Bader's analysis of the density", "program": "our DFT code", "known_error": "In our tests on over 100 crystals, our DFT code's and VASP's mean charges of an element differed by 0.01 e in the median, and by about 0.3 e at most, in perchlorates, where our DFT code's match a calculation with all the electrons."}, "notes": ["A Bader charge is not an oxidation state: in a salt it's usually smaller, and in an alloy it also counts how the atoms share the space.", "Our own script averages the atoms' charges, and gives any maximum of the density on a bond between two like atoms of a non-metal or metalloid to those atoms.", "Electrons between the atoms, as in an electride, count as an atom's unless the density has a maximum there."], "caution": "The crystal's structure or ground state is in some doubt; see the notes after the results.", "values": {"mean_charges_e": {"Zr": 1.41, "Mo": 0.08, "Si": -1.5}, "mean_basin_volumes_Å3": {"Zr": 15.0, "Mo": 16.0, "Si": 20.5}}, "structure": {"cell": {"a": 3.785, "c": 14.375}, "sites": [["Zr", "4e", 0, 0, 0.1741], ["Mo", "4c", 0, 0.5, 0], ["Si", "4e", 0, 0, 0.3692]], "relaxed_in": "r²SCAN", "starting_structure": "a calculated one from the Alexandria database"}, "ground_state": {"method": "r²SCAN", "program": "our DFT code", "energy_above_hull_meV_per_atom": 86, "magnetic_order": "none"}, "notes_on_the_results": {"notes": ["The remaining notes are on the crystal's structure and ground state.", "The crystal's relaxation began in space group Immm with 6 atoms in the primitive cell, and ended within 0.03 Å of the higher symmetry of space group I4/mmm.", "The crystal lies 86 meV per atom above another structure of this formula, one from the Materials Project in space group Pnma."]}, "run_times": {"this_property": ["Our DFT code, r²SCAN single point with Bader charges (6 atoms, 972 k-points): 18 s on 4 vCPUs (AMD EPYC)."]}}